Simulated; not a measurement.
{"formula": "MnPtGeO6", "space_group": "P-31c", "property": "band gap and magnetic moments under pressure", "method": {"name": "r²SCAN+U (U = 1.7 eV on Mn), from cells of slightly less and more volume with the shape and atoms relaxed, at 0 K", "program": "dft", "known_error": "In our tests of r²SCAN on nine mostly stiff crystals without moments, the gap's dE/d ln V was on average 1.0 eV from the measured one and its dE/dP 7 meV per GPa, though a soft crystal's error per GPa can be many times that, and those tests say nothing of a magnet's slopes."}, "notes": ["The slopes leave out spin–orbit coupling, which can change them.", "The remaining notes are on the crystal's structure and ground state.", "In our tests on oxides, the gap in r²SCAN with a U missed measured ones by 0.5 eV on average, and was about as often too wide as too narrow.", "r²SCAN+U can choose the wrong magnetic order, or give one to a crystal that really has none."], "caution": "Some of these results are doubtful; see the notes after them.", "values": {"gap_slope_with_pressure_meV_per_GPa": null, "gap_slope_with_log_volume_eV": null, "least_direct_gap_slope_with_log_volume_eV": null, "log_moment_slope_with_log_volume": 2.72, "hydrostatic_bulk_modulus_GPa": 170}, "structure": {"cell": {"a": 4.908, "c": 8.363}, "sites": [["Mn", "2b", 0, 0, 0], ["Pt", "2c", "1/3", "2/3", 0.25], ["Ge", "2d", "2/3", "1/3", 0.25], ["O", "12i", 0.0167, 0.3438, 0.6247]], "relaxed_in": "r²SCAN+U (U = 1.7 eV on Mn)", "starting_structure": "a calculated one from the Alexandria database"}, "ground_state": {"method": "r²SCAN+U", "program": "dft", "energy_above_hull_meV_per_atom": 117, "band_gap_eV": 0.06, "band_gap_with_spin_orbit_eV": 0.08, "magnetic_order": "ferromagnetic", "kind_of_order_is_decided_in_this_method": false}, "notes_on_the_results": {"notes": ["With 1% less and more volume (steps of 0.01 in ln V), and the shape and atoms relaxed, in the same magnetic order, the pressure changes by +1.93 and −1.47 GPa, which is a bulk modulus of 170 GPa. Each 1% of volume changes a by 0.24% and c by 0.51%.", "The r²SCAN+U gap falls under 0.05 eV, which counts as none, when stretched, so no slope is given. From the squeezed cell to the stretched one, the conduction bands begin 0.157, 0.064 and −0.027 eV above the top of the valence bands.", "The integral of the spin density's size, which is 0.40 μB per atom, changes by −2.09% when squeezed and by +3.35% when stretched, so d ln m/d ln V is 2.72. The net moment doesn't change.", "Its elastic constants give a hydrostatic bulk modulus of 157 GPa instead, so the modulus and any slopes are rough.", "The remaining notes are on the crystal's structure and ground state.", "The magnetic order is undecided, since the lowest states are too close to rank with confidence.", "The gap depends on the order: in r²SCAN+U and on the same k-points, another state, with opposed spins and no net moment, has a gap of 0.38 eV."]}, "run_times": {"this_property": ["r²SCAN+U relaxation in a fixed cell, 7 runs (18 atoms, 600 k-points, spin-polarised): from 20 s (3 steps) to 57 s (4 steps) on 16 vCPUs (AMD EPYC), summing to 4.7 min.", "r²SCAN+U single point with band energies, 3 runs (18 atoms, 600 k-points, spin-polarised): from 25 s (bands at 157 k-points) to 31 s (bands at 154 k-points) on 16 vCPUs (AMD EPYC), summing to 87 s.", "Together these used 98 vCPU-minutes."]}}